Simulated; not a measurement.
{"formula": "ScAg2In", "space_group": "Fm-3m", "property": "surface energy and work function", "of": {"face": "(1 1 1)", "terminations": ["Ag, with In at 0.97 Å beneath it as cut", "Sc, with Ag at 0.97 Å beneath it as cut"]}, "method": {"name": "r²SCAN on a slab", "program": "dft", "known_error": "In our r²SCAN tests, work functions were 0.2 eV too low on average and up to 0.7 (37 faces of 16 crystals), and five elements' mean surface energies within 21% of measurement; compounds' are untested."}, "notes": ["The surface stress is rough: in our test on one face of a metal, it went from 0.8 to 1.9 N/m with the mesh and the thickness.", "The cut breaks 20.3 Sc–Ag (2.92 Å), 15.3 Ag–Ag (3.37 Å), 15.3 Sc–In (3.37 Å) and 10.2 Ag–In (2.92 Å) bonds per nm², for the two new faces together.", "The slab's two sides differ, so its energy and stress are their means, and any pair of numbers is in the order of the terminations.", "The slab is bare and stoichiometric. A learned potential (PET-OMat) chose its cut and starting positions, from which r²SCAN relaxed it, with its middle held. A reconstruction may have been missed, and no other thickness was tried."], "caution": "Some of these results are doubtful; see the notes after them.", "values": {"mean_surface_energy_J_per_m2": 1.28, "work_function_eV": [3.82, 3.04], "mean_tensile_surface_stress_averaged_over_directions_N_per_m": 1.0, "outer_atoms_move_out_from_slab_middle_A": [{"Ag": -0.2}, {"Sc": -0.22}]}, "structure": {"cell": {"a": 6.74}, "sites": [["Sc", "4a", 0, 0, 0], ["Ag", "8c", 0.25, 0.25, 0.25], ["In", "4b", 0.5, 0.5, 0.5]], "relaxed_in": "r²SCAN", "starting_structure": "a measured one from the Crystallography Open Database", "slab": {"atoms": 16, "thickness_A": 15.6, "surface_cell": {"a": 4.77, "b": 4.77, "gamma": 120.0}}}, "ground_state": {"method": "r²SCAN", "program": "dft", "energy_above_hull_meV_per_atom": 0, "magnetic_order": "none"}, "notes_on_the_results": {"notes": ["Another cut of this face, which the learned potential puts about as low or lower, wasn't calculated to the end or failed a check."]}, "run_times": {"this_property": ["The learned potential PET-OMat, first guess at the structure, which DFT may not use (4 atoms): 10 s on 4 vCPUs (Intel Xeon).", "The learned potential PET-OMat, screening and relaxations of candidate slabs, 3 runs (at most 112 atoms): from 37 s (1 face) to 68 s (8 faces) on 16 vCPUs, summing to 2.4 min.", "r²SCAN relaxation in a fixed cell (28 atoms, 48 k-points, cell with vacuum, 3 steps): 71 s on 4 vCPUs (Intel Xeon 6975P-C).", "r²SCAN relaxation in a fixed cell, 4 runs (cell with vacuum): from 14 s (16 atoms, 64 k-points, 5 steps) to 68 s (40 atoms, 32 k-points, 5 steps) on 16 vCPUs (AMD EPYC), summing to 2.4 min.", "r²SCAN single point, 6 runs: from 17 s (16 atoms, 144 k-points, cell with vacuum) to 73 s (40 atoms, 72 k-points, cell with vacuum) on 16 vCPUs (AMD EPYC), summing to 4.1 min.", "r²SCAN single point, 4 runs: from 31 s (4 atoms, 2,448 k-points) to 3.6 min (8 atoms, 1,428 k-points) on 4 vCPUs, summing to 6.2 min.", "Together these used 2.9 vCPU-hours.", "These runs were for 5 cuts of its faces together."]}}